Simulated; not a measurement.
{"formula": "SrSc4Ag5", "space_group": "P4/mmm", "property": "plasma frequency and Fermi velocity", "method": {"name": "r²SCAN", "program": "The DFT code and BoltzTraP2 26.3.1", "known_error": "In our tests on 28 metals, its plasma frequencies missed the measured ones by 13% in the median and were mostly too high, most of all in the magnets Fe and FeSn, at 1.7 and 2.6 times the measured."}, "notes": ["BoltzTraP2 interpolated the bands from 630 irreducible k-points. The sums over the Fermi surface are at 300 K, without spin–orbit coupling. The plasma frequency is Drude's, unscreened. All electrons are taken to have one mean free path λ, which isn't calculated. Correlations that make electrons heavier are left out."], "values": {"plasma_frequency_eV": 4.06, "rms_fermi_velocity_1e5_m_per_s": 4.44, "resistivity_times_mean_free_path_1e-16_ohm_m2": 14.0, "lowest_plasma_frequency_eV": 2.61, "highest_plasma_frequency_eV": 4.62, "resistivity_times_mean_free_path_along_best_axis_1e-16_ohm_m2": 11.1, "resistivity_times_mean_free_path_along_worst_axis_1e-16_ohm_m2": 29.0}, "structure": {"cell": {"a": 3.488, "c": 17.637}, "sites": [["Sr", "1a", 0, 0, 0], ["Sc", "2g", 0, 0, 0.2156], ["Sc", "2g", 0, 0, 0.4052], ["Ag", "1d", 0.5, 0.5, 0.5], ["Ag", "2h", 0.5, 0.5, 0.1302], ["Ag", "2h", 0.5, 0.5, 0.3106]], "relaxed_in": "r²SCAN", "starting_structure": "a calculated one from the Alexandria database"}, "ground_state": {"method": "r²SCAN", "program": "dft", "energy_above_hull_meV_per_atom": 36, "magnetic_order": "none"}, "notes_on_the_results": {"notes": ["The plasma frequency is 4.62 eV in the ab plane and 2.61 along c, with a root mean square of 4.06. On their own k-mesh, these sums have 0.69 states per eV and atom at the Fermi level.", "The resistivity times λ is 11.1 × 10⁻¹⁶ Ω m² in the ab plane and 29.0 along c, with a harmonic mean of 14.0."]}, "run_times": {"this_property": ["r²SCAN single point with band energies (10 atoms, 256 k-points, bands at 56 k-points): 19 s on 4 vCPUs (Intel Xeon).", "r²SCAN single point with band energies, 6 runs (10 atoms, 256 k-points): from 14 s (bands at 630 k-points) to 45 s (bands at 320 k-points) on 16 vCPUs, summing to 2.7 min.", "BoltzTraP2, band interpolation and Boltzmann transport, 4 runs (10 atoms, 9 bands): from 5 s (56 irreducible k-points) to 12 s (630 irreducible k-points) on 4 vCPUs, summing to 31 s.", "Together these used 46 vCPU-minutes."]}}